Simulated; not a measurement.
{"formula": "Na2LiGaBr4", "space_group": "Imma", "property": "orbital make-up of the electronic states", "method": {"name": "r²SCAN+rVV10, with Löwdin's projections of the states", "program": "our DFT code", "known_error": "In our tests on 61 crystals, our DFT code and VASP agreed within 0.05 eV on a centre and 1 point on a share nine times in ten, but another choice of orbitals often changes a share by 10 to 60% of itself, and typically moves a centre by 0.1 eV, or by 0.3 for an early metal's d and 0.7 for a metal's p."}, "notes": ["Our DFT code projects the states on free atoms' orbitals, made orthogonal by Löwdin's method, and our own script averages over energy, so counts and shares are approximate.", "A shell's centre is the mean energy of the middle 80% of its filled states, over all its element's atoms, and its marks are the means around their 10% and 90% points. Its count includes its share of the bonds, so a formally empty shell has one too.", "Energies are from the valence-band top, and states are counted down to −17 eV. A shell may have gaps between its marks, so its centre is a mean and needn't be a level. Weight in a distant band can pull a mark far out, and the centre too.", "The shares of the highest filled and the lowest empty state are means over any states that are degenerate with them. Those within 0.3 eV can differ, since a flatter band nearby can outweigh that state.", "The rest of the states lies in shells that aren't named, such as most elements' outer s, or in no orbital, as between the atoms. Most metals' empty p shells aren't projected on, so their neighbours' counts and shares take in part of that weight.", "These states are calculated without spin–orbit coupling, which would split Br 4p.", "The remaining notes are on the crystal's structure and ground state.", "The gap of a halide in r²SCAN+rVV10 is typically 25 to 35% too narrow, by our tests."], "structure": {"cell": {"a": 8.331, "b": 8.389, "c": 11.821}, "sites": [["Na", "4a", 0, 0, 0], ["Na", "4c", 0.25, 0.25, 0.25], ["Li", "4b", 0, 0, 0.5], ["Ga", "4d", 0.25, 0.25, 0.75], ["Br", "8h", 0, 0.0123, 0.2583], ["Br", "8i", 0.2389, 0.25, 0.4944]], "relaxed_in": "r²SCAN+rVV10", "starting_structure": "a calculated one from the Alexandria database"}, "values": {"filled_shells": {"Ga 4s": {"electrons_per_atom": 1.9, "centre_eV": -2.94, "lower_mark_eV": -5.2, "upper_mark_eV": -0.1}, "Ga 4p": {"electrons_per_atom": 1.0, "centre_eV": null, "lower_mark_eV": null, "upper_mark_eV": -2.4}, "Br 4p": {"electrons_per_atom": 5.6, "centre_eV": -2.6, "lower_mark_eV": -3.8, "upper_mark_eV": -1.7}}, "shares_within_0.3_eV_of_the_valence_band_top_percent": {"Br 4p": 55, "Ga 4s": 42, "the rest": 3}, "shares_within_0.3_eV_of_the_conduction_band_bottom_percent": {"Ga 4p": 64, "Br 4p": 9, "the rest": 27}, "shares_of_the_highest_filled_state_percent": {"Br 4p": 56, "Ga 4s": 41, "the rest": 2}, "shares_of_the_lowest_empty_state_percent": {"Ga 4p": 72, "Br 4p": 12, "the rest": 16}}, "ground_state": {"method": "r²SCAN+rVV10", "program": "our DFT code", "energy_above_hull_meV_per_atom": 87, "magnetic_order": "none"}, "notes_on_the_results": {"notes": ["Part of Ga 4p lies far down, among the s bands, which pull its lower mark down to −14.7 eV, and can pull its centre too, which comes out at −4.87 eV, so neither is given as a value."]}, "run_times": {"this_property": ["Our DFT code, r²SCAN+rVV10 single point with density of states (16 atoms, 4×4×4 k-mesh, 8×8×8 k-mesh for the density of states): 34 s on 16 vCPUs (Intel Xeon)."]}}